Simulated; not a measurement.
{"material": "amorphous In₆₉Zn₁₈Hf₁₃ oxide", "family": "amorphous oxide semiconductors", "design": {"base": "In", "second": "Zn", "second_percent": 18, "third": "Hf", "third_percent": 13, "fourth": null, "fourth_percent": 0}, "nominal_atomic_percent": {"Hf": 5.25, "In": 27.88, "O": 59.6, "Zn": 7.27}, "method": "One cell of this glass, which learned potentials quenched from the melt and DFT then relaxed. One cell's values scatter about the glass's. Springs kept the hot anions from pairing. So fast a quench leaves more disorder than a real glass has, and the composition may really crystallise or unmix. VASP then calculated the cells in r²SCAN+rVV10 at one k-point, without spin. A cell counts as relaxed if no force is over 0.15 eV/Å. A learned potential proposes how the ions follow a strain or a field, and directions in which it slides are pinned. That can leave one cell's modulus a fifth too high. The moduli are Voigt's averages, an upper bound. Neighbours are counted within 1.32 times the cation's usual distance to its three nearest anions, and their means are over the cations. The mean bond length averages each kind of bond's median. The formation energy is from the elements' crystals and molecules, whose runs had their own cutoff and k-meshes, with no correction. The electrons' responses are plain r²SCAN's. The spectrum is of independent electrons on a finer mesh, with the empty bands raised by HSE06's shift. Tauc's line is fitted where α is 30,000 to 200,000 per cm, and no gap is given where it ends well below the cells' lowest transitions. The index is at 633 nm, from ε∞ in a finite field, with that spectrum's dispersion.", "check_against_measurements": {"summary": "Against measurements on dense films and bulk glasses of oxides and oxynitrides, this method's mean error, and its root-mean-square error in a change, were: density 1% low and 5% (45 cases); Young's modulus 18% low and 21% (29 cases); index 1% high and 3% (34 cases); dielectric constant κ 3% low and 37% (76 cases); Tauc gap 13% low and 23% (31 cases, and 1 with no value). Over amorphous materials of all sorts, they were 1% high and 2% for 50 bond lengths, and 1% high and 13% for 53 coordination numbers. No formation energy or thermal conductivity was compared.", "properties": {"density": {"bar": "met", "least_change_taken_as_resolved": "12%"}, "Young's modulus": {"bar": "missed, with an error in a change of 21% (23% among films), against a bar of 11% and 64% for predicting no change", "least_change_taken_as_resolved": "26%"}, "refractive index": {"bar": "missed, with an error in a change of 4.1% among films, against a bar of 3.5% and 19% for predicting no change", "least_change_taken_as_resolved": "7%"}, "dielectric constant κ": {"bar": "missed, with an error in a change of 37% (45% among films), against a bar of 15% and 90% for predicting no change", "least_change_taken_as_resolved": "57%"}, "mean bond length": {"bar": "missed, with an error in a change of 2.7% among films, against a bar of 2% and 22% for predicting no change", "least_change_taken_as_resolved": "4%"}, "mean coordination number": {"bar": "missed, with an error in a change of 13% (15% among films), against a bar of 10% and 69% for predicting no change", "least_change_taken_as_resolved": "17%"}}}, "atoms_in_the_cell": {"Hf": 5, "In": 28, "O": 60, "Zn": 8}, "density_g_per_cm3": 7.121, "youngs_modulus_gpa": 118.736, "mean_coordination": 5.585, "mean_bond_length_angstrom": 2.133, "formation_energy_ev_per_atom": -2.021, "bulk_modulus_gpa": 114.146, "shear_modulus_gpa": 44.751, "failures": [], "structure_from_the_learned_potential": {"cubic_cell_side_angstrom": 10.949, "positions_angstrom": {"Hf": [[10.16, 5.603, 10.643], [0.063, 7.21, 2.072], [6.843, 4.403, 5.618], [4.077, 1.661, 2.633], [6.555, 10.889, 0.13]], "In": [[0.964, 6.442, 7.285], [8.934, 8.745, 8.786], [1.018, 1.33, 2.859], [9.835, 3.841, 7.466], [3.891, 5.442, 2.851], [7.069, 6.05, 8.595], [5.275, 7.344, 0.473], [5.513, 7.222, 5.365], [0.455, 4.6, 4.119], [3.601, 3.76, 5.649], [2.123, 3.518, 8.792], [9.207, 10.252, 2.981], [9.795, 1.671, 5.216], [7.39, 5.649, 2.508], [2.721, 9.281, 7.668], [0.134, 9.733, 0.115], [10.122, 1.965, 10.892], [3.989, 6.243, 8.181], [7.267, 1.899, 2.55], [2.724, 8.692, 4.316], [7.556, 2.793, 9.836], [7.676, 9.875, 5.942], [9.232, 6.764, 5.547], [3.088, 9.458, 1.33], [4.615, 3.828, 0.054], [10.844, 9.47, 5.986], [1.875, 1.017, 5.971], [4.854, 1.38, 8.038]], "O": [[8.268, 2.913, 5.982], [2.62, 4.954, 7.18], [6.06, 0.2, 6.571], [1.447, 8.651, 2.621], [0.244, 7.576, 10.831], [0.96, 1.994, 9.797], [8.707, 6.777, 9.697], [0.316, 0.13, 4.476], [9.974, 10.401, 9.503], [4.251, 10.357, 8.609], [5.533, 1.637, 1.19], [9.204, 8.865, 4.706], [3.745, 2.316, 9.756], [7.3, 10.523, 2.042], [5.581, 1.479, 3.993], [6.266, 4.336, 9.662], [8.094, 1.553, 0.553], [5.094, 4.772, 4.527], [10.594, 0.515, 1.468], [0.219, 4.959, 8.876], [4.075, 10.212, 3.079], [2.216, 7.439, 8.679], [9.076, 6.327, 1.393], [4.187, 7.348, 3.76], [5.574, 3.035, 6.553], [9.284, 2.294, 8.791], [5.729, 5.742, 6.933], [2.686, 2.004, 4.225], [3.646, 3.507, 1.934], [7.302, 8.455, 7.486], [5.073, 9.556, 0.572], [2.09, 10.003, 10.534], [6.737, 7.657, 1.956], [8.291, 0.794, 4.112], [0.21, 2.287, 6.687], [8.266, 5.259, 7.063], [4.313, 8.005, 6.931], [0.692, 5.506, 1.172], [9.795, 8.859, 1.621], [5.524, 5.362, 1.363], [7.488, 3.798, 3.454], [3.062, 2.258, 7.146], [6.426, 1.092, 9.398], [1.483, 8.062, 5.881], [7.391, 6.269, 4.646], [2.412, 4.966, 4.265], [5.486, 7.235, 9.385], [2.554, 0.844, 1.537], [10.722, 5.176, 6.048], [10.658, 2.801, 3.546], [9.348, 10.894, 6.666], [3.207, 5.079, 9.915], [7.56, 9.304, 10.351], [1.078, 10.586, 7.413], [10.424, 6.41, 3.779], [3.143, 10.283, 5.672], [3.289, 7.282, 1.035], [9.256, 3.894, 10.921], [10.119, 7.797, 7.23], [6.181, 9.131, 4.7]], "Zn": [[2.522, 0.945, 10.437], [6.742, 1.692, 5.611], [10.512, 0.791, 8.153], [5.916, 9.297, 2.757], [2.077, 6.672, 10.588], [5.589, 9.024, 8.25], [8.212, 8.036, 0.712], [4.898, 10.687, 4.988]]}}, "structure_relaxed_by_dft": {"cubic_cell_side_angstrom": 10.924, "positions_angstrom": {"Hf": [[10.153, 5.57, 10.626], [0.051, 7.186, 2.074], [6.832, 4.4, 5.603], [4.056, 1.636, 2.631], [6.525, 10.877, 0.119]], "In": [[0.973, 6.424, 7.261], [8.931, 8.763, 8.76], [1.01, 1.344, 2.846], [9.819, 3.832, 7.449], [3.845, 5.467, 2.808], [7.068, 6.073, 8.571], [5.269, 7.32, 0.473], [5.469, 7.181, 5.335], [0.435, 4.591, 4.097], [3.59, 3.767, 5.61], [2.118, 3.505, 8.763], [9.165, 10.214, 2.953], [9.771, 1.645, 5.223], [7.368, 5.644, 2.51], [2.724, 9.266, 7.695], [0.15, 9.696, 0.138], [10.088, 1.911, 10.842], [3.99, 6.221, 8.166], [7.246, 1.89, 2.549], [2.706, 8.709, 4.311], [7.545, 2.813, 9.81], [7.659, 9.843, 5.915], [9.207, 6.755, 5.551], [3.073, 9.429, 1.326], [4.612, 3.802, 0.067], [10.827, 9.445, 5.972], [1.881, 1.015, 5.963], [4.847, 1.383, 8.014]], "O": [[8.26, 2.917, 5.966], [2.619, 4.942, 7.154], [6.07, 0.199, 6.569], [1.43, 8.647, 2.604], [0.251, 7.535, 10.818], [0.956, 1.973, 9.758], [8.703, 6.782, 9.693], [0.346, 0.133, 4.481], [9.957, 10.414, 9.526], [4.262, 10.343, 8.619], [5.505, 1.652, 1.171], [9.186, 8.847, 4.685], [3.738, 2.311, 9.73], [7.26, 10.514, 2.036], [5.563, 1.475, 3.986], [6.252, 4.356, 9.643], [8.066, 1.536, 0.55], [5.074, 4.853, 4.519], [10.555, 0.499, 1.483], [0.233, 4.932, 8.86], [4.042, 10.24, 3.073], [2.213, 7.416, 8.664], [9.061, 6.287, 1.39], [4.163, 7.378, 3.715], [5.557, 3.03, 6.505], [9.252, 2.283, 8.752], [5.723, 5.724, 6.929], [2.679, 2.021, 4.218], [3.624, 3.498, 1.942], [7.307, 8.405, 7.458], [5.054, 9.523, 0.592], [2.094, 9.95, 10.48], [6.739, 7.643, 1.945], [8.264, 0.77, 4.123], [0.226, 2.285, 6.673], [8.256, 5.254, 7.048], [4.303, 7.989, 6.918], [0.69, 5.464, 1.197], [9.755, 8.816, 1.604], [5.518, 5.341, 1.357], [7.444, 3.786, 3.456], [3.063, 2.258, 7.127], [6.415, 1.115, 9.374], [1.474, 8.03, 5.852], [7.377, 6.261, 4.637], [2.392, 4.968, 4.239], [5.473, 7.234, 9.366], [2.526, 0.834, 1.515], [10.706, 5.163, 6.034], [10.615, 2.785, 3.55], [9.33, 10.848, 6.674], [3.21, 5.061, 9.895], [7.526, 9.299, 10.295], [1.081, 10.551, 7.407], [10.379, 6.4, 3.781], [3.148, 10.267, 5.69], [3.281, 7.234, 1.058], [9.241, 3.859, 10.898], [10.11, 7.785, 7.229], [6.155, 9.1, 4.69]], "Zn": [[2.528, 0.924, 10.394], [6.743, 1.688, 5.592], [10.523, 0.799, 8.149], [5.886, 9.265, 2.75], [2.083, 6.639, 10.564], [5.594, 9.002, 8.226], [8.192, 7.987, 0.66], [4.895, 10.661, 4.992]]}}, "run_times": ["melt and quench on the learned potential PET-MAD-S 1.6 (with VASP's single points, to correct its pressure), 6 runs (99 to 102 atoms): 3,470 to 5,591 s each on 16 vCPUs (AMD EPYC, Intel Xeon).", "r²SCAN+rVV10 relaxation in VASP, 6 runs (99 to 102 atoms): 1,067 to 7,350 s each on 16 vCPUs (AMD EPYC, Intel Xeon).", "r²SCAN response to a field in VASP, 4 runs (99 to 102 atoms): 985 to 2,796 s each on 16 vCPUs (AMD EPYC, Intel Xeon).", "r²SCAN+rVV10 force constants in VASP, 4 runs (99 to 102 atoms): 1,631 to 5,972 s each on 16 vCPUs (AMD EPYC).", "r²SCAN+rVV10 elastic constants in VASP, 5 runs (99 to 102 atoms): 2,703 to 3,230 s each on 16 vCPUs (AMD EPYC, Intel Xeon).", "HSE06 levels in VASP, 4 runs (99 to 102 atoms): 237 to 387 s each on 16 vCPUs (AMD EPYC, Intel Xeon).", "r²SCAN optical spectrum in VASP, 4 runs (99 to 102 atoms): 1,555 to 2,446 s each on 16 vCPUs (AMD EPYC, Intel Xeon)."]}